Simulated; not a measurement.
{"formula": "CaBi2O5", "space_group": "Pbca", "property": "a calculation that gave no result", "of": {"calculation": "the electrons' response", "settings": {"functional": "hse06"}}, "method": {"name": "the electrons' response in HSE06, for the crystal as relaxed in r²SCAN", "program": "dft"}, "caution": "The crystal's structure or ground state is in some doubt; see the notes after the results.", "structure": {"cell": {"a": 5.641, "b": 16.486, "c": 10.571}, "sites": [["Ca", "8c", 0.0061, 0.0918, 0.1449], ["Bi", "8c", 0.0255, 0.7606, 0.147], ["Bi", "8c", 0.0543, 0.5613, 0.8767], ["O", "8c", 0.0915, 0.1707, 0.6915], ["O", "8c", 0.219, 0.0049, 0.7309], ["O", "8c", 0.1579, 0.0544, 0.4594], ["O", "8c", 0.2516, 0.6851, 0.2688], ["O", "8c", 0.3192, 0.6258, 0.9592]], "relaxed_in": "r²SCAN", "starting_structure": "a calculated one from the Materials Project"}, "ground_state": {"method": "r²SCAN", "program": "dft", "energy_above_hull_meV_per_atom": 8, "magnetic_order": "none"}, "notes_on_the_results": {"notes": ["It was stopped before it finished.", "The remaining notes are on the crystal's structure and ground state.", "The crystal's relaxation moved far from the starting structure.", "At its size, the gap in r²SCAN is typically 20 to 40% too narrow, by our tests, and can be under half the real one."]}, "run_times": {"this_calculation": ["HSE06 single point (64 atoms, 8 k-points): 2.2 min on 16 vCPUs (Intel Xeon).", "HSE06 DFPT permittivity and Born charges with their ground state, unfinished (64 atoms, 8 k-points): 10 h on 32 vCPUs (Intel Xeon).", "Together these used 321 vCPU-hours."]}}